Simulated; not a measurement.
{"formula": "Nb3B4", "space_group": "Immm", "property": "dilute substitutional solute", "of": {"solute": "Al"}, "method": {"name": "r²SCAN supercell, relaxed in a fixed cell and corrected for its strain", "program": "dft", "known_error": "In pure non-magnetic metals, plain r²SCAN missed 22 measured heats of solution by 0.13 eV on average and up to 0.5, 32 changes of volume by 0.6 Å³ and up to 3.8, with transition metals' the worst, and 18 bindings with a vacancy by 0.07 eV and up to 0.2, and all three heats at saturation were 0.3 to 0.7 eV too high; no compound was checked."}, "notes": ["One atom of Al took the place of one of Nb or B in a supercell of 63 atoms that repeats every 9.4 Å, and the atoms were relaxed in the fixed cell. Each of four unlike sites was calculated.", "An element's sites are numbered in the order in which the structure lists them."], "structure": {"cell": {"a": 3.145, "b": 3.302, "c": 14.096}, "sites": [["Nb", "2a", 0, 0, 0], ["Nb", "4j", 0.5, 0, 0.185], ["B", "4i", 0, 0, 0.4358], ["B", "4j", 0.5, 0, 0.3678]], "relaxed_in": "r²SCAN", "starting_structure": "a calculated one from the Materials Project"}, "values": {"replaces": "Nb", "site": ["Nb", "4j", 0.5, 0, 0.185], "heat_of_solution_from_its_element_eV": 0.71, "chemical_potential_of_the_replaced_atom_for_that_heat_from_its_element_eV": -1.2, "heat_of_solution_at_saturation_eV": 0.95, "change_of_volume_Å3_per_solute_atom": -2.8}, "ground_state": {"method": "r²SCAN", "program": "dft", "energy_above_hull_meV_per_atom": 0, "magnetic_order": "none"}, "notes_on_the_results": {"notes": ["Its heat of solution on Nb2 is 0.71 eV, counted from fcc Al (space group Fm-3m). That is for the growth of the host that favours the solute most, with a chemical potential, counted from the element at 0 K, of −1.20 eV for Nb, in equilibrium with solid Nb₂B₃ from the Materials Project. The heat would be 1.49 eV on Nb1, 2.12 eV on B2 and 2.68 eV on B1, in the growth that favours each. So those differences needn't be site preferences. The Al prefers the site of Nb2 to that of B2 by 1.60 eV where the host is grown poorest in Nb, and the site of Nb2 to that of B2 by 1.15 eV where it is poorest in B. At saturation the heat on Nb2 is 0.95 eV, with chemical potentials, counted from the elements at 0 K, of −0.24 eV for Al and −1.20 eV for Nb, in equilibrium with solid Nb₂B₃ from the Materials Project and solid NbAl₃ from the Materials Project. The higher the heat at saturation, the less dissolves.", "With the Al on Nb2, relaxing moves the nearest atoms: 7 B by 0.01 Å inwards on average. The Al ends 0.05 Å off the site, and as nearest neighbours has 7 B at 2.40 to 2.55 Å. By the cell's stress and the host's bulk modulus, each atom of Al would shrink the crystal by 2.8 Å³, or 27% of a mean atom's volume. This state has no moments, and no run started with one on the solute.", "On Nb1 the Al would change the volume by −2.3 Å³, and has 12 B at 2.44 to 2.47 Å. On B2 it would change the volume by +10.1 Å³, and has 2 B at 2.05 Å. On B1 it would change the volume by +10.3 Å³, and has 3 B at 2.01 Å.", "No site between the atoms was calculated. Each cell was relaxed again after the Al had been pushed 0.3 Å off its place, so that no symmetry could hold it. That gained no more than 0.02 eV. A lower form may still have been missed. Zero-point motion and the entropy of vibrations are left out."]}, "run_times": {"this_property": ["Choice of a supercell: 4 s on 16 vCPUs (AMD EPYC).", "r²SCAN single point, 11 runs: from 17 s (7 atoms, 1,728 k-points) to 74 s (63 atoms, 192 k-points) on 16 vCPUs (AMD EPYC), summing to 7.2 min.", "r²SCAN relaxation in a fixed cell, 12 runs (63 atoms, 3×3×3 k-mesh): from 15 s (4 steps) to 49 s (5 steps) on 16 vCPUs (AMD EPYC), summing to 5.8 min.", "Together these used 3.5 vCPU-hours.", "Its runs, timed or not, include those on the perfect crystal, but not any shared ones behind its elements' energies and its competing phases."]}}